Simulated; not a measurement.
{"formula": "NbSi2", "space_group": "P6_222", "property": "relaxed structure and ground state", "method": {"name": "r²SCAN+D3", "program": "dft", "in_general": "The crystal is relaxed with density functional theory in a plane-wave PAW code, using r²SCAN+D3, with spin. That is r²SCAN, a meta-GGA functional, with the D3(BJ) correction for dispersion forces. DFT starts from a learned potential's guess (PET-MAD or PET-OMat) where that lies near the starting structure, and from the starting structure too where the guess goes far. A few collinear magnetic orders are tried wherever a moment survives, and the relaxation keeps the starting symmetry unless such an order lowers it. All this is at 0 K, for perfectly ordered crystals, without zero-point energy, spin–orbit coupling or a Hubbard U. D3 adds an attraction between pairs of atoms, whose strength goes by their elements and their numbers of neighbours. It is used with Becke–Johnson damping and without its three-body term. D4 has one, but its pair terms differ too, since they depend on charges and have other fitted numbers. In the binding between layers, chains or molecules, that difference outweighed the triples in about half of 38 crystals that we compared. For some elements the pairs' strength can change abruptly with the number of neighbours, which put steps of up to 75 meV per atom in the energies of their measured crystals as we scaled the cells. Such steps turned up with Cr, Mn, Fe, Co, Ni, Ge, Mo, Tc, Ru, Pd, In, Sn, W, Re, Tl and Pb, though seldom with some of them."}, "values": {"volume_Å3_per_atom": 14.32, "density_g_per_cm3": 5.76, "formation_energy_eV_per_atom": -0.591, "band_gap_eV": 0.0, "magnetic_order": "none"}, "structure": {"cell": {"a": 4.766, "c": 6.551}, "sites": [["Nb", "3c", 0.5, 0, 0], ["Si", "6i", 0.1585, 0.317, 0]], "relaxed_in": "r²SCAN+D3", "starting_structure": "a measured one from the Crystallography Open Database", "before_relaxation": {"space_group": "P6_222", "cell": {"a": 4.797, "c": 6.592}, "sites": [["Nb", "3c", 0.5, 0, 0], ["Si", "6i", 0.1593, 0.3186, 0]]}}, "measured": ["Measured at an unlisted temperature: a = 4.797 Å and c = 6.592 Å (Materials Research Society Symposia Proceedings 646 N4.3.1, 2001; COD 1532204). The relaxed volume is 1.9% smaller. In the measured cell, the relaxed fractional coordinates put every atom within 0.01 Å of its measured place."], "notes_on_the_results": {"notes": ["Relaxed NbSi₂: space group P6_222, 9 atoms in the primitive cell, 14.32 Å³ per atom, 5.76 g/cm³", "Neighbours: Nb has 10 Si (4 at 2.60, 4 at 2.72 and 2 at 2.82 Å) and 4 Nb at 3.23 Å. Si has 5 Si (2 at 2.55, 1 at 2.62 and 2 at 2.82 Å) and 5 Nb (2 at 2.60, 2 at 2.72 and 1 at 2.82 Å).", "Formation energy: −0.591 eV per atom, from bcc Nb (space group Im-3m) and Si (space group Fd-3m).", "Magnetism: no moments. No lower state came from starting with parallel spins.", "Band gap (r²SCAN+D3): none, so it is a metal. The density of states at the Fermi level, averaged over about 0.1 eV, is 0.34 per eV per atom."]}, "run_times": {"this_calculation": ["r²SCAN+D3 single point, 5 runs (9 atoms): from 7 s (384 k-points, light settings) to 11 s (384 k-points, spin-polarised, light settings) on 4 vCPUs, summing to 42 s.", "r²SCAN+D3 relaxation (9 atoms, 384 k-points, 5 steps): 8 s on 4 vCPUs (AMD EPYC).", "r²SCAN+D3 single point with band energies (9 atoms, 384 k-points, bands at 152 k-points): 18 s on 4 vCPUs (AMD EPYC).", "s-dftd3, D3 dispersion energies at several volumes (9 atoms): 1 s on 4 vCPUs (AMD EPYC).", "Together these used 4.6 vCPU-minutes."]}}